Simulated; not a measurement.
{"formula": "KNaSnF6", "space_group": "Pna2_1", "property": "large polarons", "method": {"name": "r²SCAN, by Fröhlich's model and Feynman's solution of it, from the band masses, the Born charges and the vibrations at Γ", "program": "dft", "known_error": "In our tests on six simple semiconductors and halides, the electrons' coupling lay within 20% of the value that follows from measurements in five (listed by Devreese, arXiv:cond-mat/0004497) and was half of it in CuCl (whose measured phonon we took from memory), and holes, edges of d or f bands and compounds of Pb, Bi or Po weren't tested."}, "notes": ["Spin–orbit coupling is left out. Where an edge is made of the levels of Sn, other than s levels, it can change that carrier's mass severalfold, and the other values change with the mass.", "Masses are in electron masses, at the polar phonons' energy from each band edge, and α is the Fröhlich coupling. The model leaves out short-range forces, which can trap a carrier whatever its α.", "Here k is in the reciprocal vectors of the cell that is given.", "The remaining notes are on the crystal's structure and ground state.", "The gap of a halide in r²SCAN is typically 25 to 35% too narrow, by our tests."], "values": {"electron_frohlich_coupling": 5.32, "electron_polaron_binding_meV": 215, "electron_polaron_mass_m_e": 3.3, "hole_frohlich_coupling": null, "hole_polaron_binding_meV": null, "hole_polaron_mass_m_e": null, "mean_longitudinal_polar_phonon_meV": 37}, "structure": {"cell": {"a": 11.779, "b": 5.977, "c": 8.11}, "sites": [["K", "4a", 0.0445, 0.0386, 0], ["Na", "4a", 0.1478, 0.5563, 0.2459], ["Sn", "4a", 0.1355, 0.5512, 0.7439], ["F", "4a", 0.0105, 0.2875, 0.282], ["F", "4a", 0.0408, 0.2814, 0.7027], ["F", "4a", 0.125, 0.6497, 0.5129], ["F", "4a", 0.141, 0.4538, 0.9763], ["F", "4a", 0.2092, 0.8342, 0.8069], ["F", "4a", 0.2198, 0.8996, 0.197]], "relaxed_in": "r²SCAN", "starting_structure": "a measured one from the Crystallography Open Database"}, "ground_state": {"method": "r²SCAN", "program": "dft", "energy_above_hull_meV_per_atom": 0, "magnetic_order": "none"}, "notes_on_the_results": {"notes": ["ε∞ is 1.90 and ε₀ is 4.79, and 1/ε∞ − 1/ε₀, as a mean over directions, is 0.316. The longitudinal polar modes that screen most lie between 16 and 74 meV. One mean stands for them only roughly.", "Electrons, at Γ: the conductivity mass is 0.71, and α uses ⟨√m⟩² = 0.71. Summed over the polar modes, α is 5.32, and with a mean phonon of 37 meV the length √(ħ/2mω) is 12.0 Å. The polaron is bound by 215 meV, and its mass is 3.3.", "Holes, at a point near k = (0.5, 0.5, 0.39): their bands are flat in some direction, so they have no mass, and the model doesn't apply."]}, "run_times": {"this_property": ["r²SCAN DFPT Γ-point phonons, permittivity and Born charges with their ground state (36 atoms, 16 k-points, further k-points of its own for the field's response): 2.9 min on 16 vCPUs (Intel Xeon).", "r²SCAN single point with band energies, 2 runs (36 atoms, 16 k-points): 43 s (bands at 106 k-points) and 54 s (bands at 56 k-points) on 16 vCPUs.", "r²SCAN single point with band energies (36 atoms, 16 k-points, bands at 1 k-point): 27 s on 4 vCPUs (Intel Xeon).", "Together these used 74 vCPU-minutes."]}}